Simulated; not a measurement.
{"formula": "CuInO2", "space_group": "R-3m", "property": "the optical frequencies, with the atoms that move in each", "method": {"name": "lattice dynamics at Γ, starting from the crystal as relaxed in revTPSS", "program": "VASP 6.6.1", "run_in": "revTPSS", "as_run": ["VASP calculated the vibrations at Γ from displacements in revTPSS, for the relaxed crystal."], "in_general": "The harmonic frequencies at the zone centre of the primitive cell are calculated in the ground state's own method and magnetic order, for a metal or an insulator. They leave out the longitudinal shift, anharmonicity and the rest of the zone, so they can't show that a crystal is stable. Against 15 or more crystals' measurements, r²SCAN's and HSE06's highest frequency was typically 2 or 3% off, more if soft. Our DFT code gives the force constants, or VASP the forces on displaced atoms, from which our own scripts take them. The scripts impose the crystal's symmetry and the acoustic sum rule, and find the modes."}, "notes": ["VASP calculated the vibrations at Γ from displacements in revTPSS, for the relaxed crystal."], "structure": {"cell": {"a": 3.314, "c": 17.41}, "sites": [["Cu", "3a", 0, 0, 0], ["In", "3b", 0, 0, 0.5], ["O", "6c", 0, 0, 0.1055]], "relaxed_in": "revTPSS", "starting_structure": "a measured one from the Crystallography Open Database"}, "values": {"lowest_optical_vibration_at_Γ_in_cm⁻¹": 122, "highest_vibration_at_Γ_without_the_longitudinal_shift_in_cm⁻¹": 651}, "notes_on_the_results": {"notes": ["Optical vibrations at Γ in cm⁻¹, each with the element that has the largest share of its kinetic energy: 122 (×2, 68% Cu), 264 (48% Cu), 337 (×2, 100% O), 372 (×2, 83% O), 607 (77% O), 651 (100% O). In a polar crystal these are the transverse frequencies.", "Each element's frequency in cm⁻¹, if one of its atoms moved in every primitive cell, all in step, with the other atoms held, as a root mean square over sites and directions: Cu 215, In 171 and O 442. That leaves out the forces between an atom and its own copies, the nearest 3.3 Å away, so an atom that moved alone could be far faster. The root mean square of all the frequencies at Γ, with the three acoustic ones as zero, is 341 cm⁻¹."]}, "run_times": {"this_calculation": ["VASP, revTPSS forces in one displaced cell for Γ phonons, 4 runs (4 atoms, 864 k-points): 1.7 to 3.7 min each on 16 vCPUs (AMD EPYC), summing to 12 min."]}}